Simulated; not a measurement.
{"formula": "Cs2FeBr4", "space_group": "P-1", "property": "electric field gradients and quadrupole couplings", "method": {"name": "r²SCAN+U+rVV10 (U = 2.5 eV on Fe)", "program": "dft", "known_error": "In our tests on 74 crystals, none a known magnet or with a U, 83 quadrupole couplings lay typically 10% from the measured ones, but small ones can be far off, and in four salts with nearly degenerate d orbitals Fe's Mössbauer splittings were mostly 1.6 to 3 times too large."}, "notes": ["The gradients are for atoms at rest. Vzz is the tensor's principal value of largest size. A coupling is the size of eQVzz/h, for the isotope's tabulated quadrupole moment Q (Stone, IAEA, INDC(NDS)-0833, 2021). A site's number counts its element's sites in the structure's order.", "The gradients are those of the magnetic state, whose order, uneven filling of the orbitals or slight distortion can give a site a gradient or an asymmetry that the structure's symmetry forbids. Where it makes a site's atoms differ, the largest is given. An NQR line leaves out the hyperfine field of that order, which would split it.", "The remaining notes are on the crystal's structure and ground state.", "In our tests on five chlorides and bromides, the gap in r²SCAN with a U was up to 1.5 eV too narrow.", "r²SCAN+U+rVV10 can choose the wrong magnetic order, or give one to a crystal that really has none.", "With a U, an order of the d orbitals can distort a crystal far more than it really does."], "caution": "The crystal's structure or ground state is in some doubt; see the notes after the results.", "values": {"sites": {"Cs1": {"Vzz_1e21_V_per_m2": -5.2, "asymmetry": 0.72, "isotope": "133Cs", "quadrupole_coupling_size_MHz": 0.431, "highest_NQR_line_MHz": 0.087}, "Cs2": {"Vzz_1e21_V_per_m2": 1.38, "asymmetry": 0.25, "isotope": "133Cs", "quadrupole_coupling_size_MHz": 0.114, "highest_NQR_line_MHz": 0.024}, "Fe": {"Vzz_1e21_V_per_m2": 19.4, "asymmetry": 0.07}, "Br1": {"Vzz_1e21_V_per_m2": 16.9, "asymmetry": 0.36, "Vzz_axis": "towards a neighbouring Fe", "isotope": "79Br", "quadrupole_coupling_size_MHz": 126, "highest_NQR_line_MHz": 64.3}, "Br2": {"Vzz_1e21_V_per_m2": 14.8, "asymmetry": 0.14, "Vzz_axis": "towards a neighbouring Fe", "isotope": "79Br", "quadrupole_coupling_size_MHz": 111, "highest_NQR_line_MHz": 55.5}, "Br3": {"Vzz_1e21_V_per_m2": 14.7, "asymmetry": 0.19, "Vzz_axis": "towards a neighbouring Fe", "isotope": "79Br", "quadrupole_coupling_size_MHz": 110, "highest_NQR_line_MHz": 55.3}, "Br4": {"Vzz_1e21_V_per_m2": 15.3, "asymmetry": 0.15, "Vzz_axis": "towards a neighbouring Fe", "isotope": "79Br", "quadrupole_coupling_size_MHz": 114, "highest_NQR_line_MHz": 57.2}}}, "structure": {"cell": {"a": 7.173, "b": 7.591, "c": 10.238, "alpha": 89.41, "beta": 70.2, "gamma": 89.89}, "sites": [["Cs", "2i", 0.1664, 0.2542, 0.0303], ["Cs", "2i", 0.2637, 0.7534, 0.3998], ["Fe", "2i", 0.4049, 0.7533, 0.7713], ["Br", "2i", 0.2391, 0.2557, 0.3543], ["Br", "2i", 0.243, 0.0103, 0.7124], ["Br", "2i", 0.2526, 0.4939, 0.7081], ["Br", "2i", 0.3103, 0.7546, 0.0296]], "relaxed_in": "r²SCAN+U+rVV10 (U = 2.5 eV on Fe)", "starting_structure": "a calculated one from the Alexandria database"}, "ground_state": {"method": "r²SCAN+U+rVV10", "program": "dft", "energy_above_hull_meV_per_atom": 22, "magnetic_order": "antiferromagnetic"}, "notes_on_the_results": {"notes": ["By Löwdin's projections, Br1's p orbital along the axis of Vzz holds 1.75 electrons, and the two across it 1.87 each on average; Br2's p orbital along the axis of Vzz holds 1.77 electrons, and the two across it 1.85 each on average; Br4's p orbital along the axis of Vzz holds 1.77 electrons, and the two across it 1.86 each on average. These counts move charge from anions to cations, so they compare only between sites with like neighbours, and to about 0.03 electron. In our tests an imbalance of under 0.2 electron followed the gradient poorly.", "The remaining notes are on the crystal's structure and ground state.", "The crystal's relaxation began in space group P2_1/m with 14 atoms in the primitive cell, and didn't keep that symmetry.", "The electrons with a U may settle in several states, and this is the lowest that a search found in this cell."]}, "run_times": {"this_property": ["r²SCAN+U+rVV10 single point with electric field gradients (28 atoms, 48 k-points, spin-polarised): 2.6 min on 16 vCPUs (Intel Xeon).", "r²SCAN+U+rVV10 single point (28 atoms, 48 k-points, spin-polarised): 3.2 min on 16 vCPUs (Intel Xeon).", "Together these used 94 vCPU-minutes."]}}